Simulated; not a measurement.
{"formula": "Ba3Ti20O40", "space_group": "C2/m", "property": "effective masses", "method": {"name": "r²SCAN+U without spin–orbit coupling or phonons, as the bare bands' conductivity masses, averaged over each edge's carriers at 300 K", "program": "The DFT code and BoltzTraP2 26.3.1"}, "notes": ["A carrier's mass is the harmonic mean over directions.", "The distance to the next band is the least at one k-point, among the states within 0.1 eV of the edge.", "A density-of-states mass is that of one band with both spins which would hold as many carriers.", "The moments are held in their order, which a real crystal may have lost at 300 K. Another order, even of nearly the same energy, can halve or double a heavy mass.", "Values are capped at 50 mₑ. A heavier mass is only rough, and the interpolation's noise can make it far too light.", "The calculated cell is nearly 5 copies of a smaller one. That folds the bands, so the next band can be the same one, brought from another wavevector.", "These masses can depend strongly on the U, and with the same U two codes differed by a quarter in one of our tests. Real carriers in such a crystal may hop as small polarons, which are left out.", "The remaining notes are on the crystal's structure and ground state.", "r²SCAN+U can choose the wrong magnetic order, or give one to a crystal that really has none.", "A U can give moments to a compound with one d electron that really has none, as it does the metal SrVO₃, and VO₂, whose ions really pair."], "caution": "Some of these results are doubtful; see the notes after them.", "values": {"electron_mass_mₑ": 12, "electron_masses_by_direction_mₑ": {"along b": 8.9, "at 20° from a": 10, "at 20° from the normal to the ab plane": 26}, "electron_density_of_states_mass_mₑ": 9.0, "effective_density_of_conduction_states_at_300_K_per_cm3": 6.8e+20, "distance_to_the_next_conduction_band_of_its_spin_eV": 0.0, "distance_to_the_conduction_bottom_of_the_other_spin_eV": 0.02, "hole_mass_mₑ": "over 50", "hole_masses_by_direction_mₑ": {"at 8° from the normal to the bc plane": 38, "along b": "over 50", "at 8° from c": "over 50"}, "hole_density_of_states_mass_mₑ": 10, "effective_density_of_valence_states_at_300_K_per_cm3": 8.4e+20, "distance_to_the_next_valence_band_of_its_spin_eV": 0.01, "distance_to_the_valence_top_of_the_other_spin_eV": 0.07}, "structure": {"cell": {"a": 14.188, "b": 14.857, "c": 9.963, "beta": 133.18}, "sites": [["Ba", "2a", 0, 0, 0], ["Ba", "4g", 0, 0.3632, 0], ["Ti", "4i", 0.1529, 0, 0.4926], ["Ti", "4i", 0.3449, 0, 0.1854], ["Ti", "8j", 0.139, 0.2027, 0.4613], ["Ti", "8j", 0.1444, 0.4036, 0.4761], ["Ti", "8j", 0.1618, 0.0963, 0.816], ["Ti", "8j", 0.1732, 0.3014, 0.8198], ["O", "4i", 0.0332, 0, 0.7202], ["O", "4i", 0.3004, 0, 0.9467], ["O", "4i", 0.347, 0, 0.3825], ["O", "4i", 0.3434, 0, 0.6556], ["O", "8j", 0.0383, 0.3921, 0.7251], ["O", "8j", 0.0412, 0.2012, 0.7169], ["O", "8j", 0.1533, 0.2981, 0.6112], ["O", "8j", 0.1539, 0.1007, 0.6132], ["O", "8j", 0.1607, 0.2975, 0.3559], ["O", "8j", 0.1625, 0.098, 0.363], ["O", "8j", 0.2078, 0.2995, 0.057], ["O", "8j", 0.204, 0.101, 0.0527]], "relaxed_in": "r²SCAN+U (U = 1.4 eV on Ti)", "starting_structure": "a calculated one from the Materials Project"}, "ground_state": {"method": "r²SCAN+U", "program": "dft", "energy_above_hull_meV_per_atom": 0, "magnetic_order": "ferrimagnetic", "kind_of_order_is_decided_in_this_method": false}, "notes_on_the_results": {"notes": ["Holes: 37.9 mₑ at 8° from the normal to the bc plane, 56 along b and 140 at 8° from c, with a harmonic mean of 58. Their density-of-states mass, that of one band with both spins which would hold as many carriers as all their valleys do, is 10.4 mₑ. At the edge's own wavevector, the next band of its spin lies 0.08 eV lower. Among the states within 0.1 eV of the edge, that vertical distance falls to about 0.01 eV. The other spin's edge lies about 0.07 eV lower.", "The gap of these bands, 0.71 eV, is well under HSE06's, 1.29, but HSE06 can overstate the gaps of such compounds, so either may be the nearer.", "The remaining notes are on the crystal's structure and ground state.", "The magnetic order is undecided, since the lowest states are too close to rank with confidence."], "on_the_method": {"known_error": "We have no test on magnets or on bands as narrow as its electrons' and holes', whose masses depend strongly on the functional and the U, and whose real carriers often hop as small polarons."}}, "run_times": {"this_property": ["r²SCAN+U single point with band energies, 6 runs (63 atoms, 60 k-points, spin-polarised): from 60 s (bands at 2 k-points) to 11 min (bands at 320 k-points) on 16 vCPUs (AMD EPYC), summing to 34 min.", "BoltzTraP2, band interpolation and Boltzmann transport (63 atoms, 36 bands, 239 irreducible k-points): 6 s on 4 vCPUs (AMD EPYC).", "Together these used 8.9 vCPU-hours."]}}